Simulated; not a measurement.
{"material": "amorphous Al₂₉Si₂₇B₂₃Ca₂₁ oxide", "family": "silicate glasses and oxynitrides", "design": {"base": "Si", "second": "Al", "second_percent": 29, "third": "Ca", "third_percent": 21, "fourth": "B", "fourth_percent": 23, "nitrogen": 0}, "nominal_atomic_percent": {"Al": 11.46, "B": 9.09, "Ca": 8.3, "O": 60.47, "Si": 10.67}, "method": "The learned potential PET-MAD-S 1.6 cooled 6 melts of about 98 atoms (starting temperature 3800 to 4300 K) at 100 to 120 K/ps, with its pressure corrected to DFT's, to 45% of their starting temperature, and then to 300 K in a few ps. r²SCAN+rVV10 then relaxed each glass's atoms and volume at 0 K. Springs kept the hot anions from pairing. So fast a quench leaves more disorder than a real glass has, and the composition may really crystallise or unmix. VASP then calculated the cells in r²SCAN+rVV10 at one k-point, without spin. A cell counts as relaxed if no force is over 0.15 eV/Å. A learned potential proposes how the ions follow a strain or a field, and directions in which it slides are pinned. That can leave one cell's modulus a fifth too high. The moduli are Voigt's averages, an upper bound. Neighbours are counted within 1.32 times the cation's usual distance to its three nearest anions, and their means are over the cations. The mean bond length averages each kind of bond's median. The formation energy is from the elements' crystals and molecules, whose runs had their own cutoff and k-meshes, with no correction. The electrons' responses are plain r²SCAN's. The spectrum is of independent electrons on a finer mesh, with the empty bands raised by HSE06's shift. Tauc's line is fitted where α is 30,000 to 200,000 per cm, and no gap is given where it ends well below the cells' lowest transitions. The index is at 633 nm, from ε∞ in a finite field, with that spectrum's dispersion.", "check_against_measurements": {"summary": "Against measurements on dense films and bulk glasses of oxides and oxynitrides, this method's mean error, and its root-mean-square error in a change, were: density 1% low and 5% (45 cases); Young's modulus 18% low and 21% (29 cases); index 1% high and 3% (34 cases); dielectric constant κ 3% low and 37% (76 cases); Tauc gap 13% low and 23% (31 cases, and 1 with no value). Over amorphous materials of all sorts, they were 1% high and 2% for 50 bond lengths, and 1% high and 13% for 53 coordination numbers. No formation energy or thermal conductivity was compared.", "properties": {"density": {"bar": "met", "least_change_taken_as_resolved": "12%"}, "Young's modulus": {"bar": "missed, with an error in a change of 21% (23% among films), against a bar of 11% and 64% for predicting no change", "least_change_taken_as_resolved": "26%"}, "refractive index": {"bar": "missed, with an error in a change of 4.1% among films, against a bar of 3.5% and 19% for predicting no change", "least_change_taken_as_resolved": "7%"}, "dielectric constant κ": {"bar": "missed, with an error in a change of 37% (45% among films), against a bar of 15% and 90% for predicting no change", "least_change_taken_as_resolved": "45%"}, "Tauc gap": {"bar": "missed, with an error in a change of 23%, against a bar of 9% and 39% for predicting no change", "least_change_taken_as_resolved": "26%"}, "mean bond length": {"bar": "missed, with an error in a change of 2.7% among films, against a bar of 2% and 22% for predicting no change", "least_change_taken_as_resolved": "4%"}, "mean coordination number": {"bar": "missed, with an error in a change of 13% (15% among films), against a bar of 10% and 69% for predicting no change", "least_change_taken_as_resolved": "17%"}}}, "density_g_per_cm3": {"mean": 2.572, "standard_error": 0.034, "cells": 6}, "youngs_modulus_gpa": {"mean": 65.318, "standard_error": 1.972, "cells": 6}, "refractive_index": {"mean": 1.571, "standard_error": 0.009, "cells": 4}, "static_dielectric_constant": {"mean": 6.729, "standard_error": 0.249, "cells": 4}, "tauc_gap_ev": {"mean": 6.56, "standard_error": 0.033, "cells": 4}, "mean_coordination": {"mean": 4.31, "standard_error": 0.048, "cells": 6}, "mean_bond_length_angstrom": {"mean": 1.864, "standard_error": 0.009, "cells": 6}, "formation_energy_ev_per_atom": {"mean": -3.046, "standard_error": 0.007, "cells": 6}, "reuss_lower_bound_on_youngs_modulus_gpa": 47.774, "neighbours": {"Al": {"O": {"number": 4.254, "median_distance_angstrom": 1.765}}, "B": {"O": {"number": 3.038, "median_distance_angstrom": 1.375}}, "Ca": {"O": {"number": 6.163, "median_distance_angstrom": 2.414}}, "O": {"Al": {"number": 0.803, "median_distance_angstrom": 1.765}, "B": {"number": 0.454, "median_distance_angstrom": 1.375}, "Ca": {"number": 0.851, "median_distance_angstrom": 2.414}, "Si": {"number": 0.71, "median_distance_angstrom": 1.629}}, "Si": {"O": {"number": 4.0, "median_distance_angstrom": 1.629}}}, "spectrum": {"note": "Near and below the gap it includes the defect states that so fast a quench leaves.", "photon_energy_ev": [5.6, 6.1, 6.6, 7.1, 7.6, 8.1, 8.6, 9.1, 9.6], "epsilon_2": [0.001, 0.012, 0.041, 0.112, 0.244, 0.462, 0.822, 1.326, 1.729]}, "notes_on_the_results": {"remarks": ["HSE06's highest filled and lowest empty levels at Γ, which may be a defect's, lie 5.64, 5.52, 5.99, 5.54 eV apart in the cells. It puts the six levels on each side of the gap 1.19 eV further apart, on average, than r²SCAN does.", "Tauc's line is fitted to the cells' mean r²SCAN spectrum of independent electrons, raised by that much, where α is 30,000 to 200,000 cm⁻¹. α first reaches 10,000 cm⁻¹ at 6.75 eV and 100,000 cm⁻¹ at 8.10 eV.", "The cells' own indices are 1.585, 1.548, 1.567, 1.585, and those cells' mean density is 2.541 g/cm³."]}, "run_times": ["melt and quench on the learned potential PET-MAD-S 1.6 (with VASP's single points, to correct its pressure), 6 runs (96 to 99 atoms): 4,585 to 6,387 s each on 4 vCPUs (AMD EPYC, Intel Xeon).", "r²SCAN+rVV10 relaxation in VASP, 6 runs (96 to 99 atoms): 367 to 2,418 s each on 16 vCPUs (AMD EPYC).", "r²SCAN response to a field in VASP, 4 runs (96 to 99 atoms): 1,032 to 2,149 s each on 16 vCPUs (AMD EPYC).", "r²SCAN+rVV10 force constants in VASP, 4 runs (96 to 99 atoms): 614 to 734 s each on 16 vCPUs (AMD EPYC, Intel Xeon).", "r²SCAN+rVV10 elastic constants in VASP, 6 runs (96 to 99 atoms): 733 to 1,232 s each on 16 vCPUs (AMD EPYC, Intel Xeon).", "HSE06 levels in VASP, 4 runs (96 to 99 atoms): 104 to 177 s each on 16 vCPUs (AMD EPYC, Intel Xeon).", "r²SCAN optical spectrum in VASP, 4 runs (96 to 99 atoms): 428 to 690 s each on 16 vCPUs (AMD EPYC, Intel Xeon).", "r²SCAN response to a field in VASP (again, by damped steps, as the Born charges had missed their sum rule) (96 atoms): 2,005 s on 16 vCPUs (AMD EPYC)."]}